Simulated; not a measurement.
{"formula": "Hf3NbFe4", "space_group": "P4/mmm", "property": "relaxed structure and formation energy", "method": {"name": "r²SCAN", "program": "our DFT code", "known_error": "On magnetic metals in our tests, it missed measured formation enthalpies by 0.08 eV per atom and volumes by 2% on average. Its competing phases and elements may have used any of our builds. Put on one zero, their energies agreed within 0.13 meV per atom in nine of ten, but about one magnetic run in fifty ended in another state."}, "notes": ["A learned potential took the relaxation's first steps, and DFT finished it. No distortion of lower symmetry was looked for, except any that an order of spins or orbitals brings, so the crystal may be unstable against one.", "The values with spin–orbit coupling rest on a further run, with no atom moved and the spins started along c. All the others leave it out. In our tests on six compounds, our DFT code and VASP differed by 0.01 eV per atom on average in the coupling's effect on the formation energy.", "The hull is built from a list of measured and predicted phases of these elements, in the same method. Most of those were relaxed by a learned potential and then loosely by DFT, which in a few left the potential's cell as it was.", "In our tests the cohesive energies of 22 transition metals missed by 0.4 eV per atom on average, and a compound carries its elements' errors in proportion.", "The states at the Fermi level are averaged over about 0.1 eV.", "A label such as Hf1 counts that element's sites, in the structure's order.", "The formation energy is relative to hcp Hf, bcc Nb and ferromagnetic bcc Fe.", "Our list of phases has no other structure of this formula, so none was compared.", "r²SCAN puts the magnetic metals Cr, Fe and Co too low in energy beside many of their compounds, so one that has been made can seem unstable, most of all where that element is among its competing phases. In our tests, the formation energies of CoSb, Co₂P, Zr₂Co, HfCo₂, FeGe, FeSi and Cr₃Si lay about 0.1 to 0.2 eV per atom above measured ones, but those of Pt's alloys with Cr or Fe (CrPt₃, FePt, FePt₃ and Fe₃Pt) lay about as far below.", "r²SCAN can give a metal moments that are too large, or that the real one lacks, and can choose the wrong order."], "caution": "Some of these results are doubtful; see the notes after them.", "values": {"formation_energy_eV_per_atom": -0.085, "energy_above_hull_meV_per_atom": 107, "cohesive_energy_eV_per_atom": 5.61, "band_gap_eV": 0.0, "states_at_fermi_level_per_eV_per_atom": 0.49, "unenhanced_sommerfeld_coefficient_mJ_per_K2_per_mol_of_atoms": 1.16, "density_g_per_cm3": 11.61, "volume_Å3_per_atom": 15.23, "magnetic_order": "antiferromagnetic", "kind_of_order_is_decided_in_this_method": true, "net_moment_μB_per_formula_unit": 0.0, "formation_energy_with_spin_orbit_eV_per_atom": -0.095, "band_gap_with_spin_orbit_eV": 0.0, "states_at_fermi_level_with_spin_orbit_per_eV_per_atom": 0.48, "dimensions_of_bonding": 3, "is_polar": false, "nearest_neighbours_Å": {"Nb–Fe": 2.65, "Hf–Fe": 2.7}, "neighbours": {"Hf1": "8 Fe at 2.72 Å and 6 Hf (4 at 3.11 and 2 at 3.16 Å)", "Hf2": "8 Fe (4 at 2.70 and 4 at 2.76 Å), 5 Hf (4 at 3.11 and 1 at 3.16 Å) and 1 Nb at 3.14 Å", "Nb": "8 Fe at 2.65 Å, 4 Nb at 3.11 Å and 2 Hf at 3.14 Å", "Fe1": "8 Hf (4 at 2.70 and 4 at 2.72 Å) and 6 Fe (4 at 3.11, 1 at 3.19 and 1 at 3.23 Å)", "Fe2": "4 Nb at 2.65 Å, 4 Hf at 2.76 Å and 5 Fe (1 at 2.96 and 4 at 3.11 Å)"}, "lowest_mixture_of_other_formulas": [{"formula": "HfFe2", "space_group": "Fd-3m", "share_of_atoms": 0.75, "formation_energy_eV_per_atom": -0.256, "structure_is_from": "the Materials Project"}, {"formula": "Hf", "share_of_atoms": 0.125}, {"formula": "Nb", "share_of_atoms": 0.125}], "energy_above_that_mixture_meV_per_atom": 107}, "structure": {"cell": {"a": 3.11, "c": 12.601}, "sites": [["Hf", "1a", 0, 0, 0], ["Hf", "2g", 0, 0, 0.2505], ["Nb", "1b", 0, 0, 0.5], ["Fe", "2h", 0.5, 0.5, 0.1265], ["Fe", "2h", 0.5, 0.5, 0.3825]], "relaxed_in": "r²SCAN", "before_relaxation": {"source": "a calculated one from the Alexandria database", "space_group": "P4/mmm", "cell": {"a": 3.113, "c": 12.533}, "sites": [["Hf", "1a", 0, 0, 0], ["Hf", "2g", 0, 0, 0.2519], ["Nb", "1b", 0, 0, 0.5], ["Fe", "2h", 0.5, 0.5, 0.1263], ["Fe", "2h", 0.5, 0.5, 0.3809]]}}, "notes_on_the_results": {"notes": ["In its magnetic order, a distortion strains the crystal by up to 0.9%, which is averaged out in the structure that is given."]}, "run_times": {"relaxation_and_ground_state": ["The learned potential PET-OMat, first guess at the structure, which DFT may not use (8 atoms): 11 s on 4 vCPUs (AMD EPYC).", "Our DFT code, r²SCAN single point, 3 runs (8 atoms, spin-polarised): from 42 s (72 k-points) to 79 s (392 k-points, light settings) on 4 vCPUs (AMD EPYC), summing to 2.9 min.", "Our DFT code, r²SCAN single point (16 atoms, 196 k-points, spin-polarised, light settings): 5.1 min on 16 vCPUs (AMD EPYC).", "Our DFT code, r²SCAN relaxation, 8 runs (spin-polarised): from 20 s (8 atoms, 288 k-points, 6 steps) to 86 s (16 atoms, 384 k-points, 4 steps) on 16 vCPUs (AMD EPYC), summing to 4.8 min.", "Our DFT code, r²SCAN single point, 25 runs: from 11 s (8 atoms, 392 k-points, light settings) to 2.0 min (16 atoms, 196 k-points, spin-polarised, light settings) on 4 vCPUs (AMD EPYC), summing to 20 min.", "Our DFT code, r²SCAN single point, 14 runs (16 atoms, spin-polarised): from 14 s to 87 s (both of those: 200 k-points, light settings) on 16 vCPUs (AMD EPYC), summing to 6.8 min.", "Our DFT code, r²SCAN single point, with its SCF unconverged (16 atoms, 196 k-points, spin-polarised, light settings): 6.5 min on 4 vCPUs (AMD EPYC).", "Our DFT code, r²SCAN single point with band energies (16 atoms, 384 k-points, bands at 190 k-points, spin-polarised): 2.1 min on 16 vCPUs (AMD EPYC).", "Our DFT code, r²SCAN single point with density of states (16 atoms, 135 k-points, 1,080-point k-mesh for the density of states, spin-polarised): 54 s on 16 vCPUs (AMD EPYC).", "Our DFT code, r²SCAN+SOC single point with density of states (16 atoms, 135 k-points, 1,080-point k-mesh for the density of states): 3.4 min on 16 vCPUs (AMD EPYC).", "Together these used 8.1 vCPU-hours."]}}